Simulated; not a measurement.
{"formula": "Sr2(CN2)Cl2", "space_group": "C2/m", "property": "electronic permittivity and Born charges", "method": {"name": "HSE06 perturbation theory, with the ions held, on the structure from r²SCAN", "program": "dft", "known_error": "In our tests of HSE06 on 19 crystals without moments, the electronic permittivity was typically 2% from the measured one, and at worst 35% too low."}, "notes": ["The indices and the reflectance, at normal incidence, hold well below the gap and above the vibrations, and the polarisability is by Clausius and Mossotti's relation. A single permittivity is a mean over directions, and the single index and the reflectance follow from the mean electronic permittivity. The principal indices are listed lowest first, and the birefringence is their spread.", "Tensors have x along a and y in the plane of a and b, and a Born tensor is that of the atom at its site's listed position, with a row for each direction of the field.", "The structure's stability wasn't tested in HSE06.", "The remaining notes are on the crystal's structure and ground state.", "The gap in r²SCAN is typically 20 to 30% too narrow, by our tests."], "structure": {"cell": {"a": 9.655, "b": 4.267, "c": 7.275, "beta": 97.98}, "sites": [["Sr", "4i", 0.3179, 0, 0.2284], ["C", "2a", 0, 0, 0], ["N", "4i", 0.1151, 0, 0.946], ["Cl", "4i", 0.37, 0, 0.6488]], "relaxed_in": "r²SCAN", "starting_structure": "a measured one from the Crystallography Open Database"}, "values": {"electronic_permittivity": 2.9, "refractive_index": 1.7, "principal_refractive_indices": [1.628, 1.645, 1.832], "birefringence": 0.204, "reflectance_below_the_gap": 0.068, "electronic_polarisability_Å3_per_formula_unit": 13.8, "electronic_permittivity_tensor": [[3.31, 0, -0.16], [0, 2.65, 0], [-0.16, 0, 2.75]], "born_charges_e": [{"site": "Sr", "mean": 2.46, "tensor": [[2.63, 0, 0.02], [0, 2.38, 0], [-0.04, 0, 2.38]]}, {"site": "C", "mean": 1.55, "tensor": [[4.36, 0, -1.43], [0, -0.1, 0], [-1.22, 0, 0.4]]}, {"site": "N", "mean": -2.04, "tensor": [[-3.49, 0, 0.67], [0, -1.27, 0], [0.64, 0, -1.38]]}, {"site": "Cl", "mean": -1.19, "tensor": [[-1.32, 0, 0.03], [0, -1.07, 0], [0.01, 0, -1.19]]}]}, "ground_state": {"method": "r²SCAN", "program": "dft", "energy_above_hull_meV_per_atom": 0, "magnetic_order": "none"}, "run_times": {"this_property": ["HSE06 single point (7 atoms, 16 k-points): 3 s on 16 vCPUs (AMD EPYC).", "HSE06 DFPT permittivity and Born charges with their ground state (7 atoms, 16 k-points, further k-points of its own for the field's response): 20 s on 16 vCPUs (AMD EPYC).", "Together these used 6.1 vCPU-minutes."]}}